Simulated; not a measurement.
{"formula": "ScSe", "space_group": "Fm-3m", "property": "dilute substitutional solute", "of": {"solute": "Cu"}, "method": {"name": "r²SCAN supercell, relaxed in a fixed cell and corrected for its strain", "program": "dft", "known_error": "In pure non-magnetic metals, plain r²SCAN missed 22 measured heats of solution by 0.13 eV on average and up to 0.5, 32 changes of volume by 0.6 Å³ and up to 3.8, with transition metals' the worst, and 18 bindings with a vacancy by 0.07 eV and up to 0.2, and all three heats at saturation were 0.3 to 0.7 eV too high; no compound was checked."}, "notes": ["One atom of Cu took the place of one of Se or Sc in a supercell of 54 atoms that repeats every 11.6 Å, and the atoms were relaxed in the fixed cell. Each of two unlike sites was calculated.", "The remaining notes are on the crystal's structure and ground state.", "A real form can lie above another if it is made at high pressure or temperature. DFT can also misrank two forms, as r²SCAN puts rutile above anatase, and hcp Co above bcc."], "caution": "The crystal's structure or ground state is in some doubt; see the notes after the results.", "structure": {"cell": {"a": 5.46}, "sites": [["Sc", "4a", 0, 0, 0], ["Se", "4b", 0.5, 0.5, 0.5]], "relaxed_in": "r²SCAN", "starting_structure": "a measured one from the Crystallography Open Database"}, "values": {"replaces": "Se", "heat_of_solution_from_its_element_eV": -0.81, "chemical_potential_of_the_replaced_atom_for_that_heat_from_its_element_eV": -3.57, "heat_of_solution_at_saturation_eV": 0.01, "change_of_volume_Å3_per_solute_atom": 0.0, "strongest_binding_with_a_neighbouring_vacancy_that_is_not_rare_at_that_chemical_potential_eV": -1.1, "that_vacancy_is_of": "Sc"}, "ground_state": {"method": "r²SCAN", "program": "dft", "energy_above_hull_meV_per_atom": 33, "magnetic_order": "none"}, "notes_on_the_results": {"notes": ["Its heat of solution on Se is −0.81 eV, counted from fcc Cu (space group Fm-3m), so dissolving it gives off heat. That is for the growth of the host that favours the solute most, with a chemical potential, counted from the element at 0 K, of −3.57 eV for Se, in equilibrium with solid Sc₃Se₂ from Alexandria. The heat would be 1.83 eV on Sc, in the growth that favours each. So those differences needn't be site preferences. The Cu prefers the site of Se to that of Sc by 2.88 eV where the host is grown poorest in Se, and the site of Se to that of Sc by 2.40 eV where it is poorest in Sc. At saturation the heat on Se is 0.01 eV, with chemical potentials, counted from the elements at 0 K, of −0.58 eV for Cu and −3.33 eV for Se, in equilibrium with solid CuSc₆Se₅ from Alexandria. That heat depends on how stable solid CuSc₆Se₅ really is, for which only a predicted structure was used. With little or no cost even then, it may dissolve far beyond the dilute limit, or form a compound that isn't listed.", "With the Cu on Se, relaxing moves the nearest atoms: 6 Sc by 0.17 Å inwards. The Cu stays on the site, and as nearest neighbours has 6 Sc at 2.56 Å. By the cell's stress and the host's bulk modulus, each atom of Cu would hardly change the crystal's volume, by 0.0 Å³. The Cu has next to no moment.", "On Sc the Cu would change the volume by +5.6 Å³, ends 1.45 Å off the site, and has 3 Se at 2.35 Å and 3 Sc at 2.80 Å.", "Its binding energy with a vacancy of Sc at 2.73 Å is −1.10 eV, so they repel. There the Cu, which is on Se, moves 0.03 Å towards the empty site. With other neighbours it is −0.02 eV for Se at 3.86 Å. Each is counted from the solute and the vacancy in cells of their own, with every cell corrected for its strain. A lone vacancy takes 0.17 eV on Sc and 0.51 eV on Se, in the growth for which the heat of solution is given. A kind that takes over 0.3 eV more than the cheapest is rare, and its binding doesn't count.", "No site between the atoms was calculated. Each cell was relaxed again after the Cu, or a lone vacancy's neighbour, had been pushed 0.3 Å off its place, so that no symmetry could hold it. That lowered the cell's energy by 0.24 eV for the lone Cu on Sc, and the results above are for that form. A lower form may still have been missed. Zero-point motion and the entropy of vibrations are left out.", "The remaining notes are on the crystal's structure and ground state.", "The crystal lies 33 meV per atom above another structure of this formula, one built by analogy with a form of ScTe, in space group P6_3/mmc."]}, "run_times": {"this_property": ["Choice of a supercell: 4 s on 16 vCPUs (AMD EPYC).", "r²SCAN single point (2 atoms, 15×15×15 k-mesh): 7 s on 4 vCPUs (AMD EPYC).", "r²SCAN single point, 2 runs (2 atoms, 15×15×15 k-mesh): 6 to 7 s each on 4 vCPUs (AMD EPYC).", "r²SCAN single point, 18 runs: from 14 s (53 atoms, 16 k-points, spin-polarised) to 3.7 min (54 atoms, 5×5×5 k-mesh) on 16 vCPUs (AMD EPYC), summing to 18 min.", "r²SCAN relaxation in a fixed cell, 20 runs (16 k-points): from 14 s (54 atoms, 5 steps) to 2.8 min (54 atoms, 9 steps) on 16 vCPUs (AMD EPYC), summing to 16 min.", "Together these used 8.9 vCPU-hours.", "Its runs, timed or not, include those on the perfect crystal, but not any shared ones behind its elements' energies and its competing phases."]}}